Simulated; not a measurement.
{"formula": "PbInBr2F", "space_group": "Pmmn", "property": "relaxed structure and formation energy", "method": {"name": "r²SCAN+rVV10", "program": "dft", "known_error": "On layered crystals in our tests, it missed measured formation enthalpies by 0.08 eV per atom and volumes by 1.9% on average. Its competing phases and elements may have used any of our builds. Put on one zero, their energies agreed within 0.13 meV per atom in nine of ten, but about one magnetic run in fifty ended in another state."}, "notes": ["A learned potential took the relaxation's first steps, and DFT finished it. No distortion of lower symmetry was looked for, except any that an order of spins or orbitals brings, so the crystal may be unstable against one.", "The values with spin–orbit coupling rest on a further run, with no atom moved. All the others leave it out. In our tests on four compounds of Pb, formation energies lay 0.12 eV per atom below measured enthalpies on average without the coupling, and 0.03 below with it.", "The hull is built from a list of measured and predicted phases of these elements, in the same method. Most of those were relaxed by a learned potential and then loosely by DFT, which in a few left the potential's cell as it was.", "Without spin–orbit coupling, which lowers free atoms of Tl, Pb, Bi and Po, the cohesive energy is too high.", "The formation energy is relative to fcc Pb, fcc In, solid Br₂ and F₂ molecules.", "Our list of phases has no other structure of this formula, so none was compared.", "Without spin–orbit coupling, the gap in r²SCAN+rVV10 of a halide of Tl or Pb is typically about 10% too narrow.", "With spin–orbit coupling a gap in r²SCAN+rVV10 is usually too narrow, so it needn't be nearer the real one than the gap without."], "values": {"formation_energy_eV_per_atom": -1.345, "energy_above_hull_meV_per_atom": 80, "cohesive_energy_eV_per_atom": 3.27, "band_gap_eV": 2.56, "gap_is_direct": false, "least_direct_gap_eV": 2.61, "density_g_per_cm3": 5.8, "volume_Å3_per_atom": 28.69, "magnetic_order": "none", "formation_energy_with_spin_orbit_eV_per_atom": -1.282, "band_gap_with_spin_orbit_eV": 2.17, "least_direct_gap_with_spin_orbit_eV": 2.27, "dimensions_of_bonding": 2, "is_polar": false, "nearest_neighbours_Å": {"Pb–F": 2.26, "In–F": 2.5, "Pb–Br": 3.05}, "neighbours": {"Pb": "1 F at 2.26 Å and 6 Br (4 at 3.05 and 2 at 3.37 Å)", "In": "2 F at 2.50 Å (125° apart) and 2 Br at 3.39 Å [InF₂Br₂, all to one side, with angles of 68, 72 and 125°; 4 more Br at 3.58 Å]", "Br": "3 Pb (2 at 3.05 and 1 at 3.37 Å) and 1 In at 3.39 Å", "F": "1 Pb at 2.26 Å and 2 In at 2.50 Å"}, "lowest_mixture_of_other_formulas": [{"formula": "PbBrF", "space_group": "P4/nmm", "share_of_atoms": 0.6, "formation_energy_eV_per_atom": -1.882, "structure_is_from": "the Materials Project"}, {"formula": "InBr", "space_group": "Cmcm", "share_of_atoms": 0.4, "formation_energy_eV_per_atom": -0.741, "structure_is_from": "the Materials Project"}], "energy_above_that_mixture_meV_per_atom": 80}, "structure": {"origin_choice": 2, "cell": {"a": 4.434, "b": 8.024, "c": 8.063}, "sites": [["Pb", "2a", 0.25, 0.25, 0.126], ["In", "2b", 0.25, 0.75, 0.4504], ["Br", "4e", 0.25, 0.502, 0.7914], ["F", "2a", 0.25, 0.25, 0.4059]], "relaxed_in": "r²SCAN+rVV10", "before_relaxation": {"source": "a calculated one from the Alexandria database", "space_group": "P2_1/m", "cell": {"a": 8.195, "b": 4.508, "c": 8.424, "beta": 90.39}, "sites": [["Pb", "2e", 0.2497, 0.25, 0.133], ["In", "2e", 0.7503, 0.25, 0.452], ["Br", "2e", 0.5024, 0.25, 0.7982], ["Br", "2e", 0.9983, 0.25, 0.7978], ["F", "2e", 0.2501, 0.25, 0.405]]}}, "notes_on_the_results": {"notes": ["The crystal's relaxation began in space group P2_1/m with 10 atoms in the primitive cell, and ended within 0.03 Å of the higher symmetry of space group Pmmn.", "Through its 6 Br and 1 F, Pb shares faces with 2 In, edges with 6 Pb, and corners with 2 In. Through its 2 Br and 2 F, In shares faces with 2 Pb, and corners with 2 Pb and 2 In (In–F–In 125°).", "The strongest bonds, judged by their lengths, form layers, and the shortest contact between those is In–Br at 3.58 Å.", "No moments survive from a start with parallel spins.", "The band gap is indirect, from the zone-boundary point k = (0.5, 0, 0.5) to Γ. The least direct gap lies at a point near k = (0.48, 0, 0.5). Here k is in the reciprocal axes of the conventional cell."]}, "run_times": {"relaxation_and_ground_state": ["The learned potential PET-MAD, first guess at the structure, which DFT may not use (10 atoms): 9 s on 4 vCPUs (AMD EPYC).", "r²SCAN+rVV10 single point, 2 runs (10 atoms): 8 s (24 k-points) and 13 s (36 k-points, spin-polarised) on 4 vCPUs (Intel Xeon).", "r²SCAN+rVV10 relaxation, 2 runs (10 atoms): 11 s (150 k-points, 2 steps) and 15 s (36 k-points, 10 steps) on 16 vCPUs (Intel Xeon).", "r²SCAN+rVV10 single point with band energies (10 atoms, 36 k-points, bands at 81 k-points): 11 s on 16 vCPUs (Intel Xeon).", "r²SCAN+rVV10 single point with band energies, 2 runs (10 atoms, 36 k-points): 10 s (bands at 10 k-points) and 10 s (bands at 9 k-points) on 4 vCPUs (Intel Xeon).", "r²SCAN+rVV10+SOC single point with band energies, 2 runs (10 atoms, 24 k-points): 16 s (bands at 12 k-points) and 27 s (with a search for the band edges over many further k-points) on 16 vCPUs (Intel Xeon).", "Together these used 25 vCPU-minutes."]}}